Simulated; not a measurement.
{"formula": "Cs3PaCl7", "space_group": "Cm", "property": "Bader charges", "method": {"name": "r²SCAN+rVV10, with Bader's analysis of the density", "program": "our DFT code", "known_error": "In our tests on over 100 crystals, our DFT code's and VASP's mean charges of an element differed by 0.01 e in the median, and by about 0.3 e at most, in perchlorates, where our DFT code's match a calculation with all the electrons."}, "notes": ["A Bader charge is not an oxidation state: in a salt it's usually smaller, and in an alloy it also counts how the atoms share the space.", "Our own script averages the atoms' charges, and gives any maximum of the density on a bond between two like atoms of a non-metal or metalloid to those atoms.", "The values leave out spin–orbit coupling.", "The remaining notes are on the crystal's structure and ground state.", "Few compounds of Pa have been made, so a missing competing phase is likelier than usual.", "A partly filled 5f shell has several states in r²SCAN, and a calculation can end in one that is up to 0.1 eV per atom above the lowest, with another gap and another ranking of the magnetic orders.", "r²SCAN puts the filled 5f levels of protactinium too high and the empty ones too low, so the real gap may be much wider than r²SCAN's, as it was by 1.5 to 2 eV in our tests of three dioxides.", "With spin–orbit coupling a gap in r²SCAN+rVV10 is usually too narrow, so it needn't be nearer the real one than the gap without.", "r²SCAN+rVV10 can choose the wrong magnetic order, or give one to a crystal that really has none."], "caution": "The crystal's structure or ground state is in some doubt; see the notes after the results.", "structure": {"cell": {"a": 11.528, "b": 10.3, "c": 8.771, "beta": 128.23}, "sites": [["Cs", "2a", 0, 0, 0], ["Cs", "4b", 0.0182, 0.2769, 0.5967], ["Pa", "2a", 0.5595, 0, 0.1457], ["Cl", "2a", 0.371, 0, 0.2282], ["Cl", "2a", 0.7139, 0, 1.0114], ["Cl", "2a", 0.841, 0, 0.5183], ["Cl", "4b", 0.1255, 0.2549, 0.3048], ["Cl", "4b", 0.3761, 0.1639, 0.8439]], "relaxed_in": "r²SCAN+rVV10", "starting_structure": "a calculated one from the Alexandria database"}, "values": {"mean_charges_e": {"Cs": 0.88, "Pa": 2.52, "Cl": -0.74}, "mean_basin_volumes_Å3": {"Cs": 38.6, "Pa": 19.3, "Cl": 34.3}}, "ground_state": {"method": "r²SCAN+rVV10", "program": "our DFT code", "energy_above_hull_meV_per_atom": 71, "magnetic_order": "ferromagnetic", "kind_of_order_is_decided_in_this_method": false}, "notes_on_the_results": {"notes": ["The basins leave out 8% of the cell, where the density is under 0.001 electrons per bohr³.", "The remaining notes are on the crystal's structure and ground state.", "The ground state's moments on protactinium are the spins alone, without the orbital moments that spin–orbit coupling brings. The real moments on protactinium, and their order, may be quite different, or they may vanish.", "The magnetic order is undecided, since the lowest states are too close to rank with confidence. The spins lie 7.7 Å or more apart and hardly couple, so they would be paramagnetic at all but the lowest temperatures."]}, "run_times": {"this_property": ["Our DFT code, r²SCAN+rVV10 single point with Bader charges (11 atoms, 128 k-points, spin-polarised): 65 s on 16 vCPUs (Intel Xeon)."]}}